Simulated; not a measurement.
{"formula": "SrCaSn2Br8", "space_group": "P2/m", "property": "relaxed structure and formation energy", "method": {"name": "r²SCAN+rVV10", "program": "dft"}, "notes": ["A learned potential took the relaxation's first steps, and DFT finished it. No distortion of lower symmetry was looked for, except any that an order of spins or orbitals brings, so the crystal may be unstable against one.", "The values with spin–orbit coupling rest on a further run, with no atom moved. All the others leave it out.", "The hull is built from a list of measured and predicted phases of these elements, in the same method. Most of those were relaxed by a learned potential and then loosely by DFT, which in a few left the potential's cell as it was.", "A label such as Br1 counts that element's sites, in the structure's order.", "Our list of phases has no other structure of this formula, so none was compared.", "The gap of a halide in r²SCAN+rVV10 is typically 25 to 35% too narrow, by our tests."], "values": {"formation_energy_eV_per_atom": -1.546, "energy_above_hull_meV_per_atom": 51, "cohesive_energy_eV_per_atom": 3.46, "band_gap_eV": 2.76, "gap_is_direct": true, "least_direct_gap_eV": 2.76, "density_g_per_cm3": 4.02, "volume_Å3_per_atom": 34.53, "magnetic_order": "none", "formation_energy_with_spin_orbit_eV_per_atom": -1.537, "band_gap_with_spin_orbit_eV": 2.68, "least_direct_gap_with_spin_orbit_eV": 2.68, "dimensions_of_bonding": 3, "is_polar": false, "nearest_neighbours_Å": {"Ca–Br": 2.88, "Sn–Br": 2.97, "Sr–Br": 3.03}, "neighbours": {"Sr": "6 Br at 3.03 Å [SrBr₆ octahedron, angles 81 to 99°]", "Ca": "6 Br (4 at 2.88 and 2 at 2.91 Å) [CaBr₆ octahedron, angles 86 to 94°]", "Sn": "6 Br (2 at 2.97 and 4 at 2.98 Å) [SnBr₆ octahedron, angles 81 to 96°]", "Br1": "2 Sn at 2.98 Å and 1 Sr at 3.03 Å", "Br2": "1 Ca at 2.91 Å and 2 Sn at 2.98 Å", "Br3": "1 Ca at 2.88 Å, 1 Sn at 2.97 Å and 1 Sr at 3.03 Å"}, "lowest_mixture_of_other_formulas": [{"formula": "SnBr2", "space_group": "Pnma", "share_of_atoms": 0.5, "formation_energy_eV_per_atom": -0.832, "structure_is_from": "the Materials Project"}, {"formula": "SrBr2", "space_group": "P4/n", "share_of_atoms": 0.25, "formation_energy_eV_per_atom": -2.424, "structure_is_from": "the Materials Project"}, {"formula": "CaBr2", "space_group": "R-3m", "share_of_atoms": 0.25, "formation_energy_eV_per_atom": -2.298, "structure_is_from": "Alexandria"}], "energy_above_that_mixture_meV_per_atom": 51}, "structure": {"cell": {"a": 6.672, "b": 8.855, "c": 7.015, "beta": 90.31}, "sites": [["Sr", "1a", 0, 0, 0], ["Ca", "1b", 0, 0.5, 0], ["Sn", "2l", 0.5, 0.2553, 0.5], ["Br", "2m", 0.2522, 0, 0.6421], ["Br", "2n", 0.2423, 0.5, 0.656], ["Br", "4o", 0.2497, 0.2611, 0.1482]], "relaxed_in": "r²SCAN+rVV10", "before_relaxation": {"source": "a calculated one from the Alexandria database", "space_group": "P2/m", "cell": {"a": 6.809, "b": 9.047, "c": 7.151, "beta": 90.43}, "sites": [["Sr", "1a", 0, 0, 0], ["Ca", "1b", 0, 0.5, 0], ["Sn", "2l", 0.5, 0.2551, 0.5], ["Br", "2m", 0.2659, 0, 0.6537], ["Br", "2n", 0.2577, 0.5, 0.6671], ["Br", "4o", 0.2357, 0.2608, 0.1589]]}}, "notes_on_the_results": {"notes": ["Through its 6 Br, Sr shares edges with 2 Ca, and corners with 8 Sn. Through its 6 Br, Ca shares edges with 2 Sr, and corners with 8 Sn. Through its 6 Br, Sn shares edges with 2 Sn, and corners with 4 Sr and 4 Ca.", "The formation energy is relative to fcc Sr (ferromagnetic in r²SCAN+rVV10, unlike the real metal; the moments lower that metal by about 8 meV per Sr atom), fcc Ca, grey Sn and solid Br₂.", "The CaBr₂ in the mixture lies 7 meV per atom below a measured form, which is in space group Pnnm (COD 4031227).", "No moments survive from a start with parallel spins.", "The band gap is direct, at the zone-boundary point k = (0.5, 0, 0). Here k is in the reciprocal axes of the conventional cell."], "on_the_method": {"known_error": "On compounds with a large volume per atom in our tests, it missed measured formation enthalpies by 0.06 eV per atom and volumes by 1.7% on average. Its competing phases and elements may have used any of our builds. Put on one zero, their energies agreed within 0.13 meV per atom in nine of ten, but about one magnetic run in fifty ended in another state."}}, "run_times": {"relaxation_and_ground_state": ["The learned potential PET-MAD, first guess at the structure, which DFT may not use (12 atoms): 13 s on 4 vCPUs (AMD EPYC).", "r²SCAN+rVV10 single point, 2 runs (12 atoms): 10 s (16 k-points) and 19 s (24 k-points, spin-polarised) on 4 vCPUs (Intel Xeon).", "r²SCAN+rVV10 single point (12 atoms, 96 k-points): 16 s on 16 vCPUs (Intel Xeon).", "r²SCAN+rVV10 relaxation (12 atoms, 24 k-points, 6 steps): 16 s on 16 vCPUs (Intel Xeon).", "r²SCAN+rVV10 single point with band energies, 2 runs (12 atoms, 24 k-points): 5 s (bands at 41 k-points) and 13 s (bands at 70 k-points) on 16 vCPUs.", "r²SCAN+rVV10+SOC single point with band energies (12 atoms, 16 k-points, bands at 14 k-points): 14 s on 16 vCPUs (Intel Xeon).", "Together these used 20 vCPU-minutes."]}}